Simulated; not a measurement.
{"formula": "Ba3PtAs", "space_group": "P2_1/c", "property": "magnetic ground state among collinear orders", "method": {"name": "r²SCAN+rVV10", "program": "dft", "known_error": "On metals with no moment on V to Ni or in an f shell in our tests, it told rightly whether a magnet has a net moment or is an antiferromagnet in 4 of 7, gave moments to 7 of 18 that have no magnetic order, and made weak magnets' moments several times too large. Its competing phases and elements may have used any of our builds. Put on one zero, their energies agreed within 0.13 meV per atom in nine of ten, but about one magnetic run in fifty ended in another state."}, "notes": ["The moments are spins alone, and a site's is that within a sphere whose radius is about 0.4 of its atom's shortest bond.", "A label such as Ba1 counts that element's sites, in the structure's order.", "The values with spin–orbit coupling rest on a further run, with no atom moved and the spins started along c. All the others leave it out.", "The polarisation is averaged over about 0.1 eV."], "caution": "Some of these results are doubtful; see the notes after them.", "structure": {"cell": {"a": 9.461, "b": 8.46, "c": 8.965, "beta": 99.06}, "sites": [["Ba", "4e", 0.0644, 0.0052, 0.2132], ["Ba", "4e", 0.2849, 0.128, 0.5908], ["Ba", "4e", 0.3679, 0.7025, 0.4829], ["Pt", "4e", 0.055, 0.6827, 0.0143], ["As", "4e", 0.4179, 0.0564, 0.269]], "relaxed_in": "r²SCAN+rVV10", "starting_structure": "a calculated one from the Alexandria database"}, "values": {"magnetic_order": "ferromagnetic", "kind_of_order_is_decided_in_this_method": false, "net_moment_μB_per_formula_unit": 0.65, "magnetisation_T": 0.043, "site_moments_μB": {"Ba1": 0.05, "Ba2": 0.05, "Ba3": 0.03}, "spin_polarisation_at_fermi_level_percent": 52, "with_spin_orbit": {"net_spin_moment_μB_per_formula_unit": 0.6}, "without_it_on_the_same_k_points": {"net_spin_moment_μB_per_formula_unit": 0.64}, "list_of_orders": [{"order": "parallel spins", "energy_meV_per_magnetic_atom": 0}, {"order": "no moments", "energy_meV_per_magnetic_atom": 14.8}]}, "ground_state": {"method": "r²SCAN+rVV10", "program": "dft", "energy_above_hull_meV_per_atom": 43}, "notes_on_the_results": {"notes": ["By their coarse meshes of k-points, the list's energies can be several meV off.", "The magnetic order is undecided, since a rougher run with opposed spins, which are slight within the atomic spheres, ended near or below parallel spins and wasn't followed up. The values are for the lowest of the other states. DFT often gives a metal weak moments that the real one lacks, so this one's may not be real.", "No state is clearly lower than this one, of those found from nine collinear starts. The list's distances and energies, per Ba, are from rougher runs with fewer k-points, on the structure relaxed from parallel spins. With the two compared states relaxed and with the full k-points, the best other state lies 12.6 meV per Ba higher. Most of the moment lies outside the spheres of the atoms that count as magnetic, so these energies aren't couplings between those atoms' spins. One rougher run, whose opposed spins are slight within the atomic spheres, ended 2.4 meV per Ba above parallel spins, and isn't counted among the other states. So parallel spins may lead by less or not at all."]}}